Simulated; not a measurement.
{"property": "how strain changes a hop's barrier", "host": "zinc-blende AlAs", "formula": "AlAs", "defect": "Sb on a site of As paired with a vacancy of As", "symbol": "Sb_As–v_As", "method": "Plane-wave PAW DFT, in a supercell of 256 sites with one k-point away from Γ, Gaussian smearing of 0.01 eV and no symmetry, at 0 K and without vibrations, dispersion or spin–orbit coupling. The starts are the lowest form and the highest saddle of the lowest path for long-range travel that a search with elastic bands had found in r²SCAN, without strain and with an older build. That path keeps the vacancy within 5.6 Å of the guest. r²SCAN relaxed the atoms to 0.005 eV/Å without strain, and to 0.01 at each strain of the series. The saddle, to twice those forces, came from a minimum-mode search that tested its curvature and order once but not its ends, and was mostly followed by relaxations across that mode and our own Newton steps along it. HSE06, PBEsol and DD-r²SCAN each moved the atoms again, without strain. Each method has its own lattice and elastic constants, and its cutoff's middle is 450 eV in r²SCAN, 390 eV in HSE06, 390 eV in PBEsol and 450 eV in DD-r²SCAN. DD-r²SCAN is a dielectric-dependent global hybrid on r²SCAN, whose 12.1% of exact exchange is the inverse of r²SCAN's optical permittivity. Each relaxed cell was searched for lower electronic states. A strained one starts from the unstrained structure and magnetic order, so another form may come lower under strain. Dipoles come from the stress less the perfect supercell's, averaged over the defect's own symmetry. Charged formation energies have Kumagai and Oba's correction, with r²SCAN's static permittivity and its slope in the strain. Their dipoles take the band edge's own slope, in place of the program's estimated offset. A barrier is a plain difference of energies.", "known_error": "This kind missed its check against measurements. The main methods missed five measured migration volumes, all small, by 93% of their mean size on average. Only one was in a host with a gap, germanium, where r²SCAN has the right sign but over twice the size. No saddle's anisotropy was checked. A migration volume can depend on the supercell's size, mostly in oxides and Ge. In r²SCAN a larger supercell changed 13 of 77 migration volumes by over 10% and 0.5 Å³, with a median of 19% among those. Ten of them were among the 32 in oxides, and two among the five in Ge.", "definitions": "Strain and stress are positive in tension. The conventional cell's a lies along x and its b in the plane of x and y, and tensors are listed as xx, yy, zz, yz, xz and xy. The elastic dipole is minus the formation energy's slope in the strain, with the atoms' chemical potentials fixed. The relaxation volume is that energy's slope in the pressure, where 1 Å³ is 6.24 meV/GPa. It's the crystal's change of volume at a fixed number of sites. An atom's listed neighbours are only its nearest, and may leave out bonds that are over about a tenth longer. So these volumes and the series leave out the new site that a vacancy's atom may take elsewhere, which its formation volume and enthalpy would include. A charged defect's values depend on where its electrons go, and have the Fermi level tied to the valence band's top unless they name the conduction band. Where a strain splits either edge, dipoles and slopes take its mean. The barrier is the saddle's energy over the lowest form's, which needn't lie beside it, and leaves out the defect's formation. The migration dipole is the saddle's less the mean over the lowest form's orientations, and a positive migration volume means that pressure raises the barrier. Under biaxial strain the crystal is a film on the named plane with a free face, and under uniaxial stress a bar along the named direction with free sides, both by linear elasticity. Slopes are for the printed orientation under each equivalent plane or direction. The series takes at each sign the one that lowers the energy most, as if the defect could turn, and does so for the form and the saddle separately, so it gives the easiest copy of this hop, which needn't be enough for long-range travel. The barrier's slopes hold only while a strain splits the lowest form's orientations by less than kT.", "notes": ["Another saddle on the path lay within 0.15 eV of this one, and could become the highest under strain.", "This charge needn't be the stable one at a given Fermi level.", "HSE06 has no value for the saddle, since an atom moved 0.56 Å from r²SCAN's structure.", "PBEsol has no value for the saddle, since an atom moved 0.63 Å from r²SCAN's structure.", "At a volume change of -1.5% in r²SCAN, the saddle may have changed its form, as an atom moved 0.60 Å and its energy is 56 meV lower than the stresses account for.", "At a biaxial strain of -1% in r²SCAN, the saddle may have changed its form, as an atom moved 0.60 Å and its energy is 89 meV lower than the stresses account for.", "At a biaxial strain of +1% in r²SCAN, the saddle may have changed its form, as an atom moved 0.59 Å and its energy is 70 meV lower than the stresses account for.", "At a uniaxial strain of -1% in r²SCAN, the saddle may have changed its form, as an atom moved 0.57 Å and its energy is 49 meV lower than the stresses account for.", "The series has no value for the saddle at a biaxial strain of -2% and a biaxial strain of +2%, since the search left this saddle.", "In r²SCAN the migration volume is 2.8 Å³ by the energies at the two pressures, against 8.0 by the stress, so it's unsure or changes quickly with the volume."], "host_crystal": {"space_group": "F-43m", "a_b_c_Å": {"r²SCAN": [5.679, 5.679, 5.679], "HSE06": [5.683, 5.683, 5.683], "PBEsol": [5.674, 5.674, 5.674], "DD-r²SCAN": [5.668, 5.668, 5.668]}, "volume_per_atom_Å3": {"r²SCAN": 22.89, "HSE06": 22.94, "PBEsol": 22.84, "DD-r²SCAN": 22.76}, "bulk_modulus_GPa": {"r²SCAN": 76, "HSE06": 76, "PBEsol": 72, "DD-r²SCAN": 78}, "elastic_constants_in_r²SCAN_GPa": {"C11": 116, "C12": 55, "C44": 58}, "band_gap_eV": {"r²SCAN": 1.81, "HSE06": 2.09, "PBEsol": 1.34, "DD-r²SCAN": 2.34}, "gap_under_pressure_meV_per_GPa": {"r²SCAN": -19.6, "HSE06": -21.4, "PBEsol": -23.3, "DD-r²SCAN": -18.2}}, "lowest_form": {"charge": -1, "net_spin_μB": 0, "structure_in_r²SCAN": {"point_group_within_0.04_Å": "m", "in_words": "One Sb has 4 Al at 2.62 to 2.78 Å, and lies 0.39 Å from a site of As, which in the perfect crystal has 4 neighbours at a mean 2.46 Å. A site of As, which in the perfect crystal has 4 neighbours at a mean 2.46 Å, is empty, with 4 Al at 2.05 to 2.16 Å from its middle. The host's other largest moves are Al by 0.74 Å, Al by 0.58 Å, Al by 0.58 Å and Al by 0.53 Å.", "nearest_atoms_Å": ["Sb 1.29 -1.29 -0.05", "Al -0.37 0.37 -1.54", "Al -0.27 2.29 1.58", "Al -2.29 0.27 1.58", "Al -2.35 2.35 -1.51", "Al 2.96 -0.04 1.54", "Al 0.04 -2.96 1.54", "Al 2.90 -2.90 -1.43"]}, "Bader_charges_and_volumes_in_r²SCAN": "Sb -1.84 e and 45.3 Å³; the perfect host's Al +2.11 e and 7.2 Å³; the perfect host's As -2.11 e and 38.6 Å³", "elastic_dipole_eV": {"r²SCAN": [-11.0, -11.0, 3.4, -0.5, 0.5, 0.2], "HSE06": [-11.9, -11.9, 2.8, -0.5, 0.5, 0.2], "PBEsol": [-12.0, -12.0, 0.7, -0.5, 0.5, 0.1], "DD-r²SCAN": [-11.4, -11.4, 3.6, -0.5, 0.5, 0.2]}, "relaxation_volume_Å3": {"r²SCAN": -13.2, "HSE06": -14.9, "PBEsol": -17.3, "DD-r²SCAN": -13.1}, "relaxation_volume_with_the_Fermi_level_at_the_conduction_band_Å3": {"r²SCAN": -10.1, "HSE06": -11.4, "PBEsol": -13.5, "DD-r²SCAN": -10.2}}, "saddle": {"charge": -1, "net_spin_μB": 0, "structure_in_r²SCAN": {"point_group_within_0.04_Å": "1", "in_words": "One Sb has 4 Al at 2.60 to 2.67 Å, and lies on a site of As, which in the perfect crystal has 4 neighbours at a mean 2.46 Å. One As lies between the sites, with 3 Al at 2.42 to 2.52 Å and 1 Al at 2.86 Å. A site of As, which in the perfect crystal has 4 neighbours at a mean 2.46 Å, is empty, with 2 Al at 2.00 to 2.02 Å, 1 Al at 2.60 Å and 1 Al at 3.28 Å from its middle. A site of As, which in the perfect crystal has 4 neighbours at a mean 2.46 Å, is empty, with 1 Al at 1.84 Å, 2 Al at 2.23 to 2.30 Å and 1 Al at 2.83 Å from its middle. The host's other largest moves are Al by 0.94 Å, Al by 0.50 Å, Al by 0.47 Å and Al by 0.43 Å.", "nearest_atoms_Å": ["As 1.03 -0.17 -0.80", "Sb -2.23 0.94 1.19", "Al -0.87 -1.18 0.31", "Al 1.68 2.24 -0.44", "Al -0.49 2.38 -2.66", "Al -0.92 -2.98 2.35", "Al 2.02 -2.80 -0.29", "Al 2.10 -0.61 -2.97", "Al -0.78 2.51 2.67", "Al -3.79 -0.44 2.74", "Al -3.72 2.51 -0.28", "Al 2.32 -0.13 2.74"]}, "Bader_charges_and_volumes_in_r²SCAN": "Sb -1.91 e and 44.6 Å³; As -1.82 e and 35.8 Å³", "elastic_dipole_eV": {"r²SCAN": [4.4, -5.5, -6.3, 4.5, -5.3, 2.3], "DD-r²SCAN": [4.2, -5.6, -5.9, 4.8, -5.6, 2.4]}, "relaxation_volume_Å3": {"r²SCAN": -5.2, "DD-r²SCAN": -5.0}, "relaxation_volume_with_the_Fermi_level_at_the_conduction_band_Å3": {"r²SCAN": -2.0, "DD-r²SCAN": -2.1}}, "hop": {"largest_moves_between_its_ends": "As by (0.7, -1.8, 1.4) Å", "barrier_eV": {"r²SCAN": 2.74, "DD-r²SCAN": 2.85}, "migration_dipole_eV": {"r²SCAN": [10.6, 0.8, 0.0, 4.5, -5.3, 2.3], "DD-r²SCAN": [10.6, 0.8, 0.5, 4.8, -5.6, 2.4]}, "migration_volume_Å3": {"r²SCAN": 8.0, "DD-r²SCAN": 8.1}, "slopes_of_the_barrier": {"meV_per_%_of_biaxial_strain": {"(0 0 1)": {"r²SCAN": -114, "DD-r²SCAN": -109}, "(0 1 0)": {"r²SCAN": -99, "DD-r²SCAN": -103}, "(1 0 0)": {"r²SCAN": 93, "DD-r²SCAN": 88}}, "meV_per_%_of_strain_under_uniaxial_stress": {"[1 1 0]": {"r²SCAN": -79, "DD-r²SCAN": -78}, "[1 -1 0]": {"r²SCAN": -33, "DD-r²SCAN": -29}, "[1 0 -1]": {"r²SCAN": -102, "DD-r²SCAN": -107}, "[0 1 1]": {"r²SCAN": 1, "DD-r²SCAN": -5}, "[0 1 -1]": {"r²SCAN": 91, "DD-r²SCAN": 92}, "[1 0 1]": {"r²SCAN": 5, "DD-r²SCAN": 6}}}, "classical_rates_with_an_assumed_prefactor_of_1e13_per_s": {"at_400_°C": {"log10_of_hops_per_s": {"r²SCAN": -7.5, "DD-r²SCAN": -8.4}, "factor_at_1_GPa_of_pressure": {"r²SCAN": 0.42, "DD-r²SCAN": 0.42}, "range_of_the_methods_in_decades": 0.8}}}, "agreement_of_the_methods": "Each of the defect's volumes and slopes has 2 to 4 methods. Of the 12 that aren't close to zero, they agree on every sign, and their range is a median 4% of the largest size.", "series_in_r²SCAN": {"hydrostatic_pressure": {"volume_change_%": [-1.5, 0.0, 1.5], "pressure_GPa": [1.17, 0.0, -1.1], "lowest_form": {"mean_distance_from_Sb_to_its_4_nearest_Al_Å": [2.662, 2.675, 2.688], "mean_distance_from_an_empty_site_of_As_to_its_neighbours_Å": [2.076, 2.099, 2.125]}, "saddle": {"mean_distance_from_Sb_to_its_4_nearest_Al_Å": [2.599, 2.621, 2.634], "mean_distance_from_an_empty_site_of_As_to_its_neighbours_less_any_that_has_left_its_site_Å": [2.337, 2.389, 2.414]}, "barrier_eV": [2.724, 2.744, 2.684]}, "biaxial_strain_on_(0 0 1)_unless_another_is_named": {"strain_%": [-2.0, -1.0, 0.0, 1.0, 2.0], "stress_GPa": [-2.55, -1.23, 0.0, 1.15, 2.24], "volume_change_per_unit_strain": 1.05, "lowest_form": {"plane": ["(0 0 1)", "(0 0 1)", null, "(0 1 0)", "(0 1 0)"], "mean_distance_from_Sb_to_its_4_nearest_Al_Å": [2.655, 2.665, 2.675, 2.684, 2.694], "mean_distance_from_an_empty_site_of_As_to_its_neighbours_Å": [2.085, 2.091, 2.099, 2.121, 2.143]}, "saddle": {"plane": [null, "(1 0 0)", null, "(0 0 1)", null], "mean_distance_from_Sb_to_its_4_nearest_Al_Å": [null, 2.599, 2.621, 2.621, null], "mean_distance_from_an_empty_site_of_As_to_its_neighbours_less_any_that_has_left_its_site_Å": [null, 2.347, 2.389, 2.378, null]}, "barrier_eV": [null, 2.695, 2.744, 2.614, null]}, "uniaxial_stress_along_[1 1 0]_unless_another_is_named": {"strain_%": [-1.0, 0.0, 1.0], "stress_GPa": [-1.2, 0.0, 1.15], "volume_change_per_unit_strain": 0.52, "lowest_form": {"direction": ["[1 -1 0]", null, "[0 1 -1]"], "mean_distance_from_Sb_to_its_4_nearest_Al_Å": [2.669, 2.675, 2.682], "mean_distance_from_an_empty_site_of_As_to_its_neighbours_Å": [2.096, 2.099, 2.109]}, "saddle": {"direction": ["[0 1 -1]", null, "[1 0 -1]"], "mean_distance_from_Sb_to_its_4_nearest_Al_Å": [2.605, 2.621, 2.625], "mean_distance_from_an_empty_site_of_As_to_its_neighbours_less_any_that_has_left_its_site_Å": [2.355, 2.389, 2.398]}, "barrier_eV": [2.688, 2.744, 2.691]}}, "run_times": ["r²SCAN relaxation and search for lower states of the perfect supercell, in the DFT code (256 atoms): 180 s on 32 vCPUs (AMD EPYC).", "r²SCAN relaxation and search for lower states, in the DFT code (255 atoms): 502 s on 32 vCPUs (AMD EPYC 9755).", "r²SCAN relaxations and searches for lower states under strain of the perfect supercell, in the DFT code, 7 runs (256 atoms): 357 to 1,077 s each on 32 vCPUs (AMD EPYC, Intel Xeon).", "r²SCAN relaxations and searches for lower states under strain, in the DFT code (255 atoms): 3,866 s on 32 vCPUs (Intel Xeon Platinum 8488C).", "r²SCAN saddle search and search for lower states, in the DFT code (255 atoms): 2,316 s on 32 vCPUs (Intel Xeon 6975P-C).", "r²SCAN saddle searches and searches for lower states under strain, in the DFT code (255 atoms): 11,523 s on 32 vCPUs (Intel Xeon 6975P-C).", "HSE06 relaxation and search for lower states of the perfect supercell, in the DFT code (256 atoms): 62 s on one H200.", "HSE06 relaxation and search for lower states, in the DFT code (255 atoms): 68 s on one H100.", "HSE06 saddle search and search for lower states, in the DFT code (255 atoms): 292 s on one H100.", "PBEsol relaxation and search for lower states of the perfect supercell, in the DFT code (256 atoms): 256 s on 16 vCPUs (AMD EPYC).", "PBEsol relaxation and search for lower states, in the DFT code (255 atoms): 438 s on 16 vCPUs (AMD EPYC 9755).", "PBEsol saddle search and search for lower states, in the DFT code (255 atoms): 2,248 s on 16 vCPUs (AMD EPYC 9755).", "DD-r²SCAN relaxation and search for lower states of the perfect supercell, in the DFT code (256 atoms): 93 s on one H100.", "DD-r²SCAN relaxation and search for lower states, in the DFT code (255 atoms): 91 s on one H100.", "DD-r²SCAN saddle search and search for lower states, in the DFT code (255 atoms): 136 s on one H100."]}